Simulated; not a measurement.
{"formula": "LiCm(CN2)2", "space_group": "P2_1/m", "property": "band gap", "method": {"name": "HSE06, without phonons or spin–orbit coupling, but for the values that name the coupling", "program": "dft", "known_error": "We have no test on such magnets, and in our tests on four magnetic dioxides of actinides HSE06 missed the measured gap by 0.3 eV on average."}, "notes": ["Whether the gap is direct is judged in the zone of the magnetic cell, which is twice as large as the crystal's primitive cell and folds its bands.", "That is with the moments along c, and is only an estimate, since a magnet's band edges may be other states in the two methods.", "The remaining notes are on the crystal's structure and ground state.", "Nearly all the compounds of Cm from which the hull is built are copies of like elements' compounds, so a missing competing phase is likelier than usual.", "r²SCAN can choose the wrong magnetic order, or give one to a crystal that really has none."], "structure": {"cell": {"a": 5.404, "b": 3.622, "c": 9.991, "beta": 100.88}, "sites": [["Li", "2e", 0.0852, 0.25, 0.3525], ["Cm", "2e", 0.5272, 0.25, 0.8084], ["C", "2e", 0.7136, 0.25, 0.4708], ["C", "2e", 0.9212, 0.25, 0.1088], ["N", "2e", 0.1471, 0.25, 0.1561], ["N", "2e", 0.6926, 0.25, 0.0666], ["N", "2e", 0.6955, 0.25, 0.3451], ["N", "2e", 0.745, 0.25, 0.5945]], "relaxed_in": "r²SCAN", "starting_structure": "a guess, made by putting other elements into another crystal's structure, with its cell estimated from like compounds, by learned potentials and a fit to DFT's volumes"}, "values": {"band_gap_eV": 4.37, "gap_type": "indirect", "least_direct_gap_eV": 4.46, "band_gap_with_spin_orbit_eV": 4.18}, "ground_state": {"method": "r²SCAN", "program": "dft", "energy_above_hull_meV_per_atom": 6, "band_gap_eV": 3.26, "band_gap_with_spin_orbit_eV": 3.07, "magnetic_order": "antiferromagnetic"}, "notes_on_the_results": {"notes": ["The gap with spin–orbit coupling is HSE06's, less the 0.19 eV that the coupling takes from the gap in r²SCAN on this structure."]}, "run_times": {"this_property": ["HSE06 single point with band energies (32 atoms, 16 k-points, bands at 8 k-points, spin-polarised): 4.6 min on 16 vCPUs (AMD EPYC)."]}}